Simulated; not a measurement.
{"formula": "C11H23N3OS2", "space_group": "P-1", "property": "band gap", "method": {"name": "HSE06, without phonons or spin–orbit coupling, but for the values that name the coupling", "program": "dft", "known_error": ""}, "notes": ["Coordinates of k are in the reciprocal axes of the conventional cell."], "values": {"band_gap_eV": 3.99, "gap_type": "direct", "valence_top_at": "zone-boundary point k = (0, 0, 0.5)", "conduction_bottom_at": "zone-boundary point k = (0, 0, 0.5)", "least_direct_gap_eV": 3.99, "band_gap_with_spin_orbit_eV": 3.99}, "structure": {"cell": {"a": 7.664, "b": 9.414, "c": 9.45, "alpha": 85.45, "beta": 77.4, "gamma": 85.66}, "sites": [["C", "2i", 0.0053, 0.1997, 0.1767], ["C", "2i", 0.1267, 0.6685, 0.7946], ["C", "2i", 0.1819, 0.9149, 0.6076], ["C", "2i", 0.2358, 0.9451, 0.8499], ["C", "2i", 0.243, 0.7549, 0.2402], ["C", "2i", 0.2451, 0.4418, 0.4258], ["C", "2i", 0.2942, 0.4926, 0.2665], ["C", "2i", 0.3259, 0.7899, 0.6], ["C", "2i", 0.349, 0.3514, 0.9122], ["C", "2i", 0.3539, 0.8047, 0.8446], ["C", "2i", 0.4543, 0.3539, 0.7561], ["H", "2i", 0.0101, 0.0207, 0.772], ["H", "2i", 0.0558, 0.1873, 0.061], ["H", "2i", 0.0928, 0.6054, 0.7133], ["H", "2i", 0.0754, 0.8946, 0.5533], ["H", "2i", 0.1163, 0.1997, 0.2316], ["H", "2i", 0.1199, 0.6009, 0.8948], ["H", "2i", 0.1217, 0.282, 0.5361], ["H", "2i", 0.1384, 0.5145, 0.4824], ["H", "2i", 0.1676, 0.9663, 0.9607], ["H", "2i", 0.1793, 0.4903, 0.2165], ["H", "2i", 0.2058, 0.356, 0.9139], ["H", "2i", 0.2364, 0.017, 0.5642], ["H", "2i", 0.3094, 0.7172, 0.5203], ["H", "2i", 0.3116, 0.0367, 0.8009], ["H", "2i", 0.3323, 0.7482, 0.9518], ["H", "2i", 0.3624, 0.4457, 0.4745], ["H", "2i", 0.3762, 0.4439, 0.9651], ["H", "2i", 0.4046, 0.4233, 0.2113], ["H", "2i", 0.3842, 0.2541, 0.9732], ["H", "2i", 0.4115, 0.449, 0.6957], ["H", "2i", 0.4345, 0.2591, 0.7036], ["H", "2i", 0.4608, 0.8284, 0.5678], ["H", "2i", 0.495, 0.8278, 0.8111], ["O", "2i", 0.1887, 0.3008, 0.4361], ["N", "2i", 0.0964, 0.9288, 0.7646], ["N", "2i", 0.311, 0.7111, 0.7419], ["N", "2i", 0.3536, 0.6377, 0.2513], ["S", "2i", 0.0216, 0.7336, 0.2347], ["S", "2i", 0.3201, 0.9214, 0.2276]], "relaxed_in": "r²SCAN+rVV10", "starting_structure": "a measured one from the Crystallography Open Database"}, "ground_state": {"method": "r²SCAN+rVV10", "program": "dft", "energy_above_hull_meV_per_atom": 150, "band_gap_eV": 3.13, "magnetic_order": "none"}, "notes_on_the_results": {"notes": ["The conduction bands are as low at a point near k = (0.07, −0.41, 0.24), to within 0.01 eV.", "Spin–orbit coupling doesn't change the gap in r²SCAN on this structure, and so is taken not to change HSE06's."]}, "run_times": {"this_property": ["HSE06 single point with band energies (80 atoms, 8 k-points, bands at 6 k-points): 20 s on 32 vCPUs (AMD EPYC).", "r²SCAN single point, 2 runs (80 atoms): 13 s (3×3×3 k-mesh) and 35 s (60 k-points) on 16 vCPUs (Intel Xeon).", "r²SCAN single point with band energies, 3 runs (80 atoms, 3×3×3 k-mesh): from 16 s (bands at 15 k-points) to 82 s (bands at 95 k-points) on 16 vCPUs (Intel Xeon), summing to 2.4 min.", "r²SCAN+SOC single point with band energies (80 atoms, 3×3×3 k-mesh, with a search for the band edges over many further k-points): 57 s on 16 vCPUs (Intel Xeon).", "Together these used 78 vCPU-minutes.", "Of these, the runs added for a study of the band edges with spin–orbit coupling (methods run: r²SCAN, r²SCAN+SOC) used 67 vCPU-minutes.", "A calculation may also rest on runs that weren't added for it."]}}